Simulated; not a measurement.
{"kind": "the pinning of a ferroelectric domain wall by a point defect", "material": "Hf₀.₅Zr₀.₅O₂ (ordered, in planes that alternate along c)", "phase": "the polar orthorhombic phase (Pca2₁), with its long axis a, its polar and spacer layers of oxygen stacked along b, and its polar axis c. Its non-polar parent is taken as the cubic fluorite", "condition": "on its own relaxed lattice", "wall": "180° wall on (100), with the tetragonal pattern kept and the polar layers in register", "domains": "B is A under the operation (−a,b,−c) about a cation's site of the cubic fluorite. The tetragonal pattern is the oxygen columns' alternating shift along a.", "route": "As the wall moves, each oxygen stays within its own tetrahedron of cations.", "defect": "La in place of Hf, with a charge of −1", "site": "at (0, 0, 0) of the non-polar parent's cell", "method": "Plane-wave PAW DFT at 0 K, with no applied field and no zero-point energy, in our DFT code, whose builds are named with the runs below. The main method is r²SCAN+rVV10, on whose forces the structures were relaxed. The periodic cell has 192 sites and two walls, and is 42 Å long. Its vectors are held at the clean cell's, midway through a step. The defect repeats every 7.1 Å along the wall, one to 51 Å², and every energy is for that area. A uniform background balances its charge, with no correction. Its images make a charged sheet, whose field can attract a wall that is more polarisable than a domain. One wall was put at 6 places, 2.6 Å apart. At each, the defect began on its own site, wherever the switching had carried that, and its diffusion wasn't searched. Deep in a domain the defect lies 11.8 Å or more from either wall. Each time DFT relaxed it, the learned potential PET-MAD then relaxed 11 shaken copies, and DFT tried the lowest other forms that it found, and those from the wall's other places, if any. PET-MAD also relaxed up to 10 starts each time with one nearby oxygen moved by about 1 Å. DFT tried up to three low forms from those, and any like forms from the other places, short of a hop, which lowered none of the structures. A wall's stated distance leaves out any slide or lean of under a fifth of a step. At its lowest place, the host's moves and any empty site count from a clean cell whose wall lies only about there, which can shift them by 0.1 Å or more. A climbing elastic band joins each place to the next. It began on the clean wall's path, and on another too where PET-MAD found a lower one from other orders of the moving rows. The values in r²SCAN, PBEsol, LDA and HSE06 are single points on the main method's structures, stretched to each one's own lattice, which tend to agree better than separate relaxations would. Our DFT code's energies are on a shifted 2×2×1 k-mesh, at a cutoff of 540 eV (510 in HSE06). Its search for lower electronic states was on for each of those points, which were closed shells, without spin.", "numerical_checks": "For 55 cases in AlN, GaN and ZnO, a cell of 1.5 or 2 times the area, with longer columns, changed 54 bindings by 0.012 eV on average (7% of their mean size, and 0.15 eV at most, though some under 0.04 eV rose by half or more), and one by 0.22 eV, or 46% (GaN's N vacancy with a charge of +3, which took another form in the wider cell). But the barrier through the defect, less the clean wall's, fell in 46 of the 47 that have one, on average by about 100% of its mean size, and in nine enough to change its sign. For three defects in PbTiO₃, at 2.25 times the area, those two changes were 27% and 87%. For six at HfO₂'s Pbca wall, at twice the area, they were 7% and 104%, and for a charged vacancy the second changed sign. At another of HfO₂'s (010) walls three bindings fell by 8 to 38%, most for a charged vacancy that had held the wall partway through a step. So barriers, and such bindings, hold only for the cell that is named. Other walls of fluorites, and the niobates, hadn't been compared so. In 16 cases VASP's bindings on the same structures differed by 4% on average. Three times as many shaken copies changed none of 15 defects in AlN, HfO₂ and PbTiO₃ by over 1 meV, but shakes can miss a lower form altogether. Only fluorites can have had such starts, and the method says if they did. ", "series": ["The 180° wall on (100), with the tetragonal pattern kept and the polar layers in register, moving so that each oxygen stays within its own tetrahedron of cations, in Hf₀.₅Zr₀.₅O₂ (ordered, in planes that alternate along c), on its own relaxed lattice, with a defect at (0, 0, 0) of the non-polar parent's cell, in a supercell of 192 sites, changing the defect", "The 180° wall on (100), with the tetragonal pattern kept and the polar layers in register, moving so that each oxygen stays within its own tetrahedron of cations, with La in place of a cation, with a charge of −1, at (0, 0, 0) of the non-polar parent's cell, in a supercell of 192 sites, changing the crystal"], "lab_check": "No measured wall energy, barrier or binding energy was found for HfO₂ or ZrO₂, so these values are unchecked. Of the first twelve 180° walls calculated in Hf₀.₅Zr₀.₅O₂, the main method's lowest is the one that is locally Pbca, which is the one that has been imaged (PMC8814215). That is a weak test, since earlier calculations agree. A preprint's line scans find more La at two of HfO₂'s walls than in the domains (arXiv:2603.15041), and our mark, set beforehand, was that La paired with a vacancy binds by over 0.05 eV at more than half of the walls. It does so at four of the six that were calculated, one of them by only 0.07 eV, and the other two give no binding, since the vacancy hops. That too is weak, as it tests only a sign, and our rule for telling a hop was settled after those runs.", "doubts": ["A free wall's step shifts one domain by 0.6 Å against the other. The fixed cell hinders that, which favours places midway through a step.", "Some of these results are doubtful; see the notes after them."], "frame": "The wall lies in the xy plane, with the domain A above it and B below, and a step moves it upwards, so that B grows. From the non-polar parent, A's cations are shifted against its anions towards +x, and B's towards −x, and at a 90° wall both towards +z as well. A row is a line of atoms along x.", "meanings": "The binding energy is how far the lowest of the wall's places lies below the defect deep in the domain that it prefers. It's about zero or negative for a defect that repels the wall. The highest climb is the largest rise from any place to a later one as the wall passes, where steps beyond those calculated are taken to have the clean barrier.", "binding_energy_eV": {"r²SCAN+rVV10": 0.067, "r²SCAN": 0.068, "PBEsol": 0.068, "LDA": 0.064, "HSE06": 0.076}, "energy_deep_in_B_less_that_deep_in_A_eV": {"r²SCAN+rVV10": -0.03, "r²SCAN": -0.028, "PBEsol": -0.024, "LDA": -0.028, "HSE06": -0.022}, "clean_wall's_barrier_eV": {"r²SCAN+rVV10": 0.281, "r²SCAN": 0.292, "PBEsol": 0.294, "LDA": 0.293, "HSE06": 0.297}, "barrier_of_the_step_through_the_defect_upwards_and_downwards_eV": {"r²SCAN+rVV10": [0.001, 0.001], "r²SCAN": [0.0, 0.0], "LDA": [0.0], "HSE06": [0.0, 0.0]}, "highest_climb_to_pass_the_defect_upwards_and_downwards_eV": {"r²SCAN+rVV10": [0.388, 0.389], "r²SCAN": [0.395, 0.394], "PBEsol": [0.393, 0.392], "LDA": [0.389, 0.39], "HSE06": [0.386, 0.395]}, "as_the_wall_passes": {"states": ["defect deep in A", "wall 6.6 Å below the defect", "top of band 1", "wall 3.9 Å below the defect", "top of band 2", "wall 1.3 Å below the defect", "top of band 3", "wall 1.3 Å above the defect", "top of band 4", "wall 3.9 Å above the defect", "top of band 5", "wall 6.6 Å above the defect", "defect deep in B"], "energies_eV": {"r²SCAN+rVV10": [0.0, 0.024, 0.292, -0.097, 0.222, 0.181, 0.181, 0.18, 0.222, -0.096, 0.291, 0.028, -0.03], "r²SCAN": [0.0, 0.023, 0.298, -0.096, 0.248, 0.19, 0.19, 0.19, 0.25, -0.095, 0.299, 0.025, -0.028], "PBEsol": [0.0, 0.018, 0.3, -0.093, 0.221, 0.17, 0.165, 0.166, 0.224, -0.092, 0.301, 0.022, -0.024], "LDA": [0.0, 0.018, 0.298, -0.092, 0.199, 0.158, 0.155, 0.155, 0.2, -0.091, 0.297, 0.022, -0.028], "HSE06": [0.0, 0.013, 0.286, -0.098, 0.23, 0.166, 0.166, 0.166, 0.231, -0.097, 0.287, 0.014, -0.022]}}, "in_r²SCAN+rVV10": {"clean_wall_energy_mJ_per_m2": 250, "single_domain": {"lattice_Å": {"a": 5.251, "b": 5.039, "c": 5.063}, "change_of_polarisation_as_the_wall_passes_by_Berry_phases_µC_per_cm2": 107.8}, "deep_in_A": {"La in place of Hf": {"distances_to_the_nearest_counter_ions_Å": [2.21, 2.31, 2.37, 2.4, 2.43, 2.45, 2.45, 3.02], "Bader_charge": 2.14}, "furthest_move_of_a_host_atom": "O, by 0.34 Å"}, "deep_in_B": {"La in place of Hf": {"distances_to_the_nearest_counter_ions_Å": [2.21, 2.31, 2.37, 2.4, 2.42, 2.45, 2.46, 3.03], "Bader_charge": 2.14}, "furthest_move_of_a_host_atom": "O, by 0.34 Å"}, "at_the_lowest_of_the_wall's_places": {"La in place of Hf": {"distances_to_the_nearest_counter_ions_Å": [2.24, 2.32, 2.36, 2.37, 2.46, 2.46, 2.49, 2.8], "Bader_charge": 2.14}, "furthest_move_of_a_host_atom": "O, by 0.34 Å"}}, "from_the_last_filled_level_to_the_first_empty_one_on_the_k-mesh_deep_in_A_deep_in_B_and_at_the_lowest_place_eV": {"about": "The charged sheet bends the bands across this cell, which can narrow these by 1 eV or more, and in a squat cell its images can widen them. So they're neither the crystal's gap nor a lone defect's level.", "r²SCAN+rVV10": [3.92, 4.02, 3.77], "HSE06": [4.97, 5.1, 4.85], "with_the_walls_and_no_defect": {"r²SCAN+rVV10": 4.38, "HSE06": 5.51}}, "structure_in_r²SCAN+rVV10": {"about": "The atoms within 3.9 Å of the defect at the lowest of the wall's places, in Å from it.", "atoms": ["La 0.000 0.000 0.000", "O 0.989 -1.736 -1.019", "O -1.326 1.251 -1.439", "O 0.834 -0.940 1.997", "O -2.097 -0.868 0.693", "O 1.338 1.200 -1.680", "O 1.339 1.611 1.293", "O -1.301 1.557 1.440", "O -1.510 -1.419 -1.882", "O 3.212 -0.801 0.617", "Zr -2.436 2.493 -0.227", "Zr 2.501 2.465 -0.234", "Zr -2.568 0.150 2.415", "Zr 2.586 0.170 2.420", "O 0.683 3.395 -0.764", "Hf -0.016 2.492 -2.614", "Zr -2.562 -2.574 -0.234", "Zr 2.627 -2.546 -0.227", "Hf 0.022 2.481 2.755", "Hf 0.043 -2.694 -2.563", "Hf 0.025 -2.569 2.753", "Zr -2.437 0.096 -2.902", "Zr 2.561 0.100 -2.915"]}, "notes_on_the_results": {"doubts": ["The clean barrier in this cell is 11% below that of the same wall in its narrowest cell, for equal areas."]}, "run_times": ["r²SCAN+rVV10 relaxation of the unit cell in our DFT code, with starts or steps proposed by the learned potential PET-MAD, and its Berry phases (12 atoms): 55 s on 8 vCPUs (AMD EPYC).", "r²SCAN+rVV10 relaxations and elastic bands of a clean wall in our DFT code, with starts or steps proposed by the learned potential PET-MAD and a rough term for long-range fields (96 atoms): 2,003 s on 16 vCPUs (AMD EPYC).", "r²SCAN+rVV10 single points in our DFT code, with a search for lower electronic states, 3 runs (96 to 192 atoms): 882 to 8,225 s each on 16 vCPUs (AMD EPYC, Intel Xeon).", "r²SCAN+rVV10 relaxations and elastic bands of the clean wall in the defect's cell, in our DFT code, with starts or steps proposed by the learned potential PET-MAD (192 atoms): 2,505 s on 32 vCPUs (AMD EPYC).", "r²SCAN+rVV10 relaxations of the defect with the wall at one place, in our DFT code, with starts or steps proposed by the learned potential PET-MAD, 8 runs (192 atoms): 293 to 1,008 s each on 16 vCPUs (AMD EPYC, Intel Xeon).", "r²SCAN+rVV10 relaxations in our DFT code, where the defect's forms at the wall's places differed, from each other's: 5 s on 16 vCPUs (AMD EPYC).", "a search by the learned potential PET-MAD for forms of the defect with one anion moved far, and r²SCAN+rVV10 relaxations in our DFT code of any low ones, 8 runs: 111 to 253 s each on 16 vCPUs (AMD EPYC, Intel Xeon).", "r²SCAN+rVV10 elastic bands of one step of the wall, in our DFT code, with starts or steps proposed by the learned potential PET-MAD, 5 runs (192 atoms): 1,181 to 2,090 s each on 16 vCPUs (AMD EPYC, Intel Xeon).", "r²SCAN relaxation of the unit cell in our DFT code, with starts or steps proposed by the learned potential PET-MAD, and its Berry phases (12 atoms): 61 s on 8 vCPUs (AMD EPYC).", "r²SCAN single points in our DFT code, with a search for lower electronic states, 2 runs (192 atoms): 1,176 to 2,779 s each on 16 vCPUs (AMD EPYC, Intel Xeon).", "PBEsol relaxation of the unit cell in our DFT code, with starts or steps proposed by the learned potential PET-MAD, and its Berry phases (12 atoms): 62 s on 8 vCPUs (AMD EPYC).", "PBEsol single points in our DFT code, with a search for lower electronic states, 2 runs (192 atoms): 437 to 892 s each on 16 vCPUs (Intel Xeon, Intel Xeon 6975P-C).", "LDA relaxation of the unit cell in our DFT code, with starts or steps proposed by the learned potential PET-MAD, and its Berry phases (12 atoms): 55 s on 8 vCPUs (AMD EPYC).", "LDA single points in our DFT code, with a search for lower electronic states, 2 runs (192 atoms): 300 to 552 s each on 16 vCPUs (AMD EPYC).", "HSE06 relaxation of the unit cell in our DFT code, with starts or steps proposed by the learned potential PET-MAD (12 atoms): 60 s on 8 vCPUs (AMD EPYC).", "HSE06 single points in our DFT code, with a search for lower electronic states (192 atoms): 170 s on one H100.", "HSE06 single points in our DFT code, with a search for lower electronic states (192 atoms): 16,778 s on 32 vCPUs (Intel Xeon)."]}